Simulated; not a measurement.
{"formula": "Ba5Y8Ni4O21", "space_group": "I4/m", "property": "relaxed structure and formation energy", "method": {"name": "r²SCAN+U (U = 2.4 eV on Ni)", "program": "dft", "known_error": "On oxides and halides with a U in our tests, it missed measured formation enthalpies by 0.03 eV per atom and volumes by 1% on average. Its competing phases and elements may have used any of our builds. Put on one zero, their energies agreed within 0.13 meV per atom in nine of ten, but about one magnetic run in fifty ended in another state."}, "notes": ["A learned potential took the relaxation's first steps, and DFT finished it. No distortion of lower symmetry was looked for, except any that an order of spins or orbitals brings, so the crystal may be unstable against one.", "The hull is built from a list of measured and predicted phases of these elements, in the same method. Most of those were relaxed by a learned potential and then loosely by DFT, which in a few left the potential's cell as it was.", "The energies of the metals with a U, and of O₂, F₂ and Cl₂, each have a shift that is fitted to measured formation enthalpies.", "A label such as Ba1 counts that element's sites, in the structure's order.", "The formation energy is relative to bcc Ba, hcp Y (ferromagnetic in r²SCAN, unlike the real metal; the moments lower that metal by about 40 meV per Y atom), Ni's fitted energy and O₂'s fitted energy.", "Our list of phases has no other structure of this formula, so none was compared.", "In our tests on oxides of divalent Mn or Ni, the gap in r²SCAN with a U was mostly too narrow, by up to 1.8 eV.", "r²SCAN+U can choose the wrong magnetic order, or give one to a crystal that really has none."], "caution": "Some of these results are doubtful; see the notes after them.", "values": {"formation_energy_eV_per_atom": -3.127, "energy_above_hull_meV_per_atom": 0, "band_gap_eV": 2.35, "gap_is_direct": false, "least_direct_gap_eV": 2.41, "density_g_per_cm3": 6.11, "volume_Å3_per_atom": 14.08, "magnetic_order": "ferrimagnetic", "kind_of_order_is_decided_in_this_method": false, "net_moment_μB_per_formula_unit": 4.0, "dimensions_of_bonding": 3, "is_polar": false, "nearest_neighbours_Å": {"Ni–O": 2.0, "Y–O": 2.27, "Ba–O": 2.69}, "neighbours": {"Ba1": "10 O (2 at 2.85 and 8 at 2.90 Å)", "Ba2": "10 O at 2.69 to 3.24 Å", "Y1": "7 O at 2.27 to 2.42 Å and 2 Ni at 2.84 and 3.06 Å", "Y2": "7 O (2 at 2.29, 3 at 2.31 and 2 at 2.40 Å)", "Ni": "5 O (1 at 2.00, 2 at 2.02 and 2 at 2.07 Å) and 2 Y at 2.84 and 3.06 Å [NiO₅ square pyramid]", "O1": "4 Y at 2.31 Å and 2 Ba at 2.85 Å", "O2": "1 Ni at 2.00 Å, 1 Y at 2.42 Å and 4 Ba (1 at 2.69, 1 at 2.71 and 2 at 2.85 Å)", "O3 and O4": "1 Ni at 2.02 to 2.07 Å, 3 Y at 2.27 to 2.40 Å and 2 Ba at 2.90 to 3.24 Å"}, "shortest_distances_of_other_pairs_Å": {"Ba–Ni": 3.26, "Y–Y": 3.27, "Ba–Y": 3.46, "Ba–Ba": 3.91}, "lowest_mixture_of_other_formulas": [{"formula": "BaY2NiO5", "space_group": "Pnma", "share_of_atoms": 0.947, "formation_energy_eV_per_atom": -3.137, "structure_is_by_analogy": true}, {"formula": "BaO", "space_group": "Fm-3m", "share_of_atoms": 0.053, "formation_energy_eV_per_atom": -2.833, "structure_is_from": "the Materials Project"}], "energy_above_that_mixture_meV_per_atom": -6}, "structure": {"cell": {"a": 13.708, "c": 5.694}, "sites": [["Ba", "2a", 0, 0, 0], ["Ba", "8h", 0.1377, 0.4624, 0], ["Y", "8h", 0.1667, 0.7502, 0], ["Y", "8h", 0.3562, 0.5882, 0], ["Ni", "8h", 0.0406, 0.2454, 0], ["O", "2b", 0, 0, 0.5], ["O", "8h", 0.0367, 0.6308, 0], ["O", "16i", 0.0476, 0.8213, 0.2486], ["O", "16i", 0.1466, 0.2593, 0.2448]], "relaxed_in": "r²SCAN+U (U = 2.4 eV on Ni)", "before_relaxation": {"source": "a guess, made by putting other elements into another crystal's structure, and relaxing or resizing it with learned potentials", "space_group": "I4/m", "cell": {"a": 13.683, "c": 5.682}, "sites": [["Ba", "2a", 0, 0, 0], ["Ba", "8h", 0.1376, 0.4617, 0], ["Y", "8h", 0.166, 0.7507, 0], ["Y", "8h", 0.3559, 0.588, 0], ["Ni", "8h", 0.041, 0.2437, 0], ["O", "2b", 0, 0, 0.5], ["O", "8h", 0.0359, 0.6317, 0], ["O", "16i", 0.0473, 0.8214, 0.2482], ["O", "16i", 0.1465, 0.2598, 0.244]]}}, "notes_on_the_results": {"notes": ["The lowest orders that were compared lie within 1 meV per magnetic atom of each other, so in this method the crystal would order only below about 10 K, if at all, unless other pairs of spins couple more strongly.", "Through its 10 O, Ba1 shares faces with 8 Y, edges with 4 Y and 4 Ni, and corners with 10 Ba. Through its 10 O, Ba2 shares faces with 4 Ba, 4 Y and 3 Ni, edges with 1 Ba and 2 Y, and corners with 4 Ba, 5 Y and 1 Ni. Through its 7 O, Y1 shares faces with 3 Ba and 1 Ni, edges with 2 Ba, 5 Y and 1 Ni, and corners with 3 Ba, 2 Y and 2 Ni. Through its 7 O, Y2 shares faces with 3 Ba and 2 Y, edges with 1 Ba, 3 Y and 2 Ni, and corners with 2 Ba, 3 Y and 2 Ni. Through its 5 O, Ni shares faces with 3 Ba and 1 Y, edges with 1 Ba and 3 Y, and corners with 1 Ba and 4 Y.", "The BaY₂NiO₅ in the mixture lies 9 meV per atom below a measured form, which is in space group Immm (COD 1546944).", "The relaxed crystal is itself among the listed phases, one built by analogy with a form of Ba₅Er₈Ni₄O₂₁.", "The magnetic order is undecided, since the lowest states are too close to rank with confidence.", "The gap depends on the order: in r²SCAN+U and on the same k-points, another state, with opposed spins and no net moment, has a gap that is 0.32 eV wider.", "Occupations of the d shells' natural orbitals, out of 1 for each spin, with U = 2.4 eV on Ni: Ni, majority 1.00 × 3, 0.99, 0.98 and minority 0.99 × 3, 0.18, 0.15.", "The band gap runs from the top of the valence bands at the zone-boundary point k = (0.5, 0.5, 0) in the majority spin to the bottom of the conduction bands at the zone-boundary point k = (1, 0, 0) in the other. The least direct gap within one spin lies at the zone-boundary point k = (1, 0, 0). Here k is in the reciprocal axes of the conventional cell."]}, "run_times": {"relaxation_and_ground_state": ["The learned potential PET-OMat, first guess at the structure, which DFT may not use (38 atoms): 14 s on 4 vCPUs (Intel Xeon).", "r²SCAN+U single point, 17 runs: from 15 s (38 atoms, 24 k-points, spin-polarised, light settings) to 2.6 min (76 atoms, 48 k-points, spin-polarised) on 16 vCPUs (AMD EPYC), summing to 12 min.", "r²SCAN+U single point (38 atoms, 24 k-points, light settings): 23 s on 4 vCPUs (AMD EPYC).", "r²SCAN+U relaxation, 2 runs (38 atoms, 24 k-points): 23 s (8 steps) and 28 s (spin-polarised, 5 steps) on 16 vCPUs (AMD EPYC).", "r²SCAN+U single point with band energies, 2 runs (38 atoms, 96 k-points, spin-polarised): 1.7 min (bands at 10 k-points) and 2.6 min (bands at 64 k-points) on 16 vCPUs (AMD EPYC).", "Together these used 4.5 vCPU-hours."]}}